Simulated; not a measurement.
{"formula": "Ca3Au4Ga7", "space_group": "C2/m", "property": "optical response and colour of a metal", "method": {"name": "r²SCAN", "program": "dft", "known_error": "In our tests on 21 metals, its reflectance near 633 nm missed the measured one by 4 percentage points in the median, but by 19 to 28 in copper, TiN and AuAl₂, and in an earlier test by 38 in VN."}, "notes": ["The spectrum is that of independent particles, without local fields or spin–orbit coupling. The free electrons' damping isn't calculated, but taken as 0.1 eV. The transitions between bands are smeared by 0.1 eV, and their lifetimes, which would smooth peaks and dips, are left out.", "A reflectance is a flat surface's at normal incidence, and the colour is that of its mirror reflection in daylight. They and ε are means over polarisations. The film is free-standing and has that mean ε, and the sunlight is AM1.5G. The sphere is far smaller than the wavelength, and a value for a range is a mean over photon energy.", "r²SCAN puts the filled d bands of Au too high, so any transitions from them begin too low, in a true metal by some tenths of an eV.", "The lowest plasmon is taken as the first energy at which ε₁ rises through zero with an ε₂ under 2, or under 5 if that zero is sharp. The strongest peak of energy loss can lie far higher. Over 8 eV ε₁ often grazes zero, so the plasmon can be many eV wide, and another zero could have counted. Its energy hasn't been tested against measurement."], "values": {"unscreened_plasma_energy_of_free_electrons_eV": 4.23, "least_unscreened_plasma_energy_over_polarisations_eV": 3.38, "polarisation_of_plasmon_and_onset": "in the direction in which the crystal conducts best", "lowest_plasmon_eV": 12.88, "interband_onset_eV": null, "reflectance_percent": {"450 nm": 65, "550 nm": 70, "633 nm": 71, "650 nm": 71}, "permittivity_at_633_nm": {"ε1": -16, "ε2": 23}, "interband_ε2": {"0.5 eV": 87, "0.75 eV": 76, "1 eV": 60, "1.25 eV": 43, "1.5 eV": 37, "2 eV": 22, "3 eV": 9.4, "5 eV": 5.2}, "plasmonic_quality_−ε1/ε2_at_633_nm": 0.7, "colour_CIELAB": {"L*": 87, "a*": -1, "b*": 4, "C*": 4}, "sunlight_absorbed_by_an_opaque_piece_percent": 29, "daylight_through_a_10_nm_film_percent": 21, "width_of_hyperbolic_range_eV": 0.0, "absorption_of_a_small_sphere_in_water_um2_per_um3": {"400 to 700 nm": 16, "700 to 1350 nm": 3.2}, "mean_interband_ε2_from_800_to_2500_nm": 59}, "structure": {"cell": {"a": 15.994, "b": 4.41, "c": 9.5, "beta": 125.17}, "sites": [["Ca", "2a", 0, 0, 0], ["Ca", "4i", 0.3031, 0, 0.3028], ["Au", "4i", 0.1296, 0, 0.8551], ["Au", "4i", 0.3435, 0, 0.7119], ["Ga", "2c", 0, 0, 0.5], ["Ga", "4i", 0.1457, 0, 0.4251], ["Ga", "4i", 0.3281, 0, 0.9685], ["Ga", "4i", 0.4968, 0, 0.2961]], "relaxed_in": "r²SCAN", "starting_structure": "a calculated one from the Alexandria database"}, "ground_state": {"method": "r²SCAN", "program": "dft", "energy_above_hull_meV_per_atom": 23, "magnetic_order": "none"}, "notes_on_the_results": {"notes": ["The free electrons' plasma energy is 4.23 eV (5.1 along b, 4.0 at 58° from a and 3.4 at 23° from c). The plasmon is given for light polarised in the direction in which the crystal conducts best. With the transitions between bands, the lowest plasmon lies at 12.88 eV, where that polarisation's ε₁ rises through zero and ε₂, with the free electrons' part, is 0.86.", "For light polarised in the direction in which the crystal conducts best, the ε₂ of the transitions between bands is already over 1 at 0.3 eV, the lowest energy that is looked at, so no onset is given. A clear window, in which it stays under 1 just above the plasmon, is looked for only where the plasmon lies under 5 eV.", "At 633 nm, depending on the polarisation, the reflectance runs from 68 to 74%, a contrast of 7 points by the unrounded values.", "The absorption of a small sphere of it in water has no strong, clear peak between 0.5 and 5 eV, but rises to 94 μm² per μm³ by 5 eV. The sphere's plasmon needs ε₁ near −3.5 and a small ε₂.", "From 0.41 eV to 0.88 eV, ε₁ is negative for one polarisation and positive for another. But to count as hyperbolic it has to be larger in size than ε₂ in both, and no such range is 0.05 eV wide. Within that stretch it comes nearest at 0.59 eV, where ε is −47 + 80i along b and 22 + 93i at 26° from a."]}, "run_times": {"this_property": ["r²SCAN single point with independent-particle optics (14 atoms, 240 k-points, 195 bands, k·p interpolation between the k-points): 63 s on 16 vCPUs (AMD EPYC)."]}}